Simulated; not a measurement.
{"step": "CH3OH* → CH3* + OH*", "covered_by": "CO*, 10 in the cell, or 9.1 a nm²", "face": "Ir(211)", "about": "Part of a network of reactions for the thermal atomic layer deposition of Ir on itself. The slab was cut from the crystal at rev-vdW-DF2's lattice (a = 3.859 Å), and is 8.5 Å thick, with its lowest 50% of atoms held. It has (111) terraces three atoms wide, between (100) steps. In rev-vdW-DF2's tests of this slab with Cl, CO and an adatom, a finer k-mesh than the energies' moved an energy of adsorption by up to 0.008 eV (0.4%), a wider cell (where the site was the same) by 0.009 eV (0.5%), and more held layers by 0.02 eV (1.2%), where the percentages are of those energies' mean size.", "method": "Plane-wave PAW DFT in our DFT code. rev-vdW-DF2 made the structures and vibrations, from starts that learned potentials proposed, and r²SCAN+rVV10, optB88-vdW and RPBE are single points on those structures. optB88-vdW is close kin to rev-vdW-DF2, so their agreement shows little. RPBE has no dispersion, so it binds large fragments too weakly, to the slab and to each other. A star marks what is adsorbed. Energies are electronic, with no zero-point energy unless they say so. PET-MAD ran with D3 dispersion. The slab is Ir72, with its lowest 36 atoms held, in a cell of 1.09 nm² by 25 Å, with a dipole correction. Its k-mesh is 2×2 shifted for structures and 3×3 shifted for energies, which are extrapolated from a Gaussian smearing of 0.2 eV. Each energy had a search for lower electronic states. rev-vdW-DF2's also tested for a magnet, and the other methods have spin only where it found one. In a bond or a structure the slab's atoms are marked (s) and the layer's (l), and z is from the slab's highest atom under the layer alone. Atoms count as bonded within 1.22 times the sum of their covalent radii plus 0.1 Å, and hollows of different stacking aren't told apart. Wavenumbers are with the slab held still, so by the reduced mass the stretch of a bond to one of its atoms is too low, by up to about half where that atom is much the lighter. The layer is held still too, so the stretch of a heavy atom's bond to one of its light atoms can be several times too low. The layer's copies are spectators, and whatever the equation names is added to them. Every structure has that same count, which stay whole on the slab but are arranged anew, and its energy is taken against the layer alone, as its own search arranged it, which needn't be the lowest way. What is added can squeeze the spectators into the rest of a small cell, which can cost more than on a wide face at this coverage. Only a metal atom that is added, bare or in a complex, may bond to spectators, and not if one of its ligands is their like. Any other bond to one counts as another species, and so as another step. Whether such a layer would form, or last at a process's temperature, isn't tested here. Each reactant and product is at its lowest found, in a cell of its own with the whole layer.", "the_layer_alone_in_rev-vdW-DF2": {"copies_by_their_bonds": {"C to 1 Ir": 10}}, "search": "The learned potential PET-MAD began 18 scans and 40 guesses with the bonds half made, tried tops in 112 further arrangements of the spectators, and refined the lowest. DFT tried 2 of its lowest paths, and a lower one may exist. Moves between sites, of the spectators too, are taken to be faster than the step.", "known_errors": ["Against 15 barriers of small molecules on Ru, Rh, Ir and NiAl, derived from measurements (three are those of functionals that match molecular beams, one of them RPBE), the mean absolute error was 0.41 eV (46% of the mean size) in rev-vdW-DF2, 0.50 (55%) in r²SCAN+rVV10, 0.35 (39%) in optB88-vdW and 0.16 (18%) in RPBE. On average rev-vdW-DF2 put the 7 from the gas 0.56 eV (77%) too low, the 5 splittings on the surface 0.29 eV (31%) too low and the 3 recombinations 0.28 eV (22%) too high. In rev-vdW-DF2, 29 differences between them of over 0.2 eV (0.87 on average) were 58% off, and 86% had the right sign. So rev-vdW-DF2 missed our pass mark (0.2 eV and 25%, with differences under 50% off and 85% right in sign). RPBE met it. Trends between faces are barely tested. No measured case had a halogen, a precursor or a large ligand, or was on Mo or a silicide.", "That check is of clean faces. Among spectators only two values were checked, water's binding among O on Ru and CO's barrier to burning among O on Rh (with 0.44 of a layer, against the measured 0.5), and the mean absolute error was 0.18 eV (20% of the mean size) in rev-vdW-DF2, 0.33 (37%) in r²SCAN+rVV10, 0.18 (21%) in optB88-vdW and 0.27 (30%) in RPBE. These are too few for a pass.", "A lower arrangement may exist. A fragment that is no step's reactant has seldom had such a start.", "Of 161 random states and tops on covered faces, a search twice as long from another seed found one lower by over 0.1 eV for 29 (18%), by 1.12 eV at most, and only a higher one for 25. It found one for 1 of the 2 that had none.", "In 14 random cases with no spin in the narrower cells, VASP's r²SCAN+rVV10 gave the saddles' heights over their two ends within 0.008 eV of this program's on average (1.0% of their mean size), and 0.04 eV at worst."], "outcome": "On the lowest proposed path DFT couldn't converge this step's saddle, so the barrier is only an estimate, which may be too high or too low. The top is no stationary point: DFT relaxed it with its reacting coordinates held where PET-MAD's path was highest, and with springs on any other bond within the adsorbate that was about to part. ", "top_above_the_reactants_eV": {"clean": {"rev-vdW-DF2": 1.47, "r²SCAN+rVV10": 1.6, "optB88-vdW": 1.44, "RPBE": 1.6}}, "top_above_the_free_molecule_eV": {"clean": {"rev-vdW-DF2": 0.55, "r²SCAN+rVV10": 0.49, "optB88-vdW": 0.51, "RPBE": 1.33}}, "top_above_the_products_eV": {"clean": {"rev-vdW-DF2": 2.66, "r²SCAN+rVV10": 2.98, "optB88-vdW": 2.55, "RPBE": 2.72}}, "reaction_energy_eV": {"covered": {"rev-vdW-DF2": 0.43, "r²SCAN+rVV10": 0.4, "optB88-vdW": 0.43, "RPBE": 0.67, "range": "0.27 eV, 56% of their mean size (0.03 eV without RPBE)", "signs": "agree"}, "clean": {"rev-vdW-DF2": -1.19, "r²SCAN+rVV10": -1.38, "optB88-vdW": -1.12, "RPBE": -1.12}}, "in_rev-vdW-DF2": {"apart": {"CH3OH*": "O to 1 Ir", "CH3*": "C to 1 Ir", "OH*": "O to 1 Ir"}, "at_the_top": {"bonds_to_the_slab_Å": {"C1–Ir(s)": [2.06], "H4–Ir(s)": [1.74], "O5–Ir(s)": [2.04]}, "own_bonds_Å": {"C1–H2": 1.09, "C1–H3": 1.09, "C1–H4": 1.26, "O5–H6": 0.98}, "bader_charge_e": -0.14, "bader_charges_e": {"C1": -0.04, "H2": 0.1, "H3": 0.09, "H4": 0.04, "O5": -0.87, "H6": 0.54}, "work_function_eV": {"the_layer_alone": 6.43, "with_it": 6.28}, "wavenumbers_cm-1": "455i 143 207 252 346 434 446 666 740 845 884 1089 1285 1387 1858 3016 3118 3479", "to_the_nearest_spectators_Å": ["H4–C(l) 2.10", "H6–C(l) 2.66", "O5–C(l) 2.74"]}}, "notes": ["In RPBE the reactant lies above the free molecule at this structure, so barriers and rates from that state mean little there."], "run_times": ["a search for a fragment's layers with the learned potential PET-MAD (116 atoms): 2,679 s on 16 vCPUs (AMD EPYC).", "anneals by molecular dynamics, and relaxations with a learned potential, and not DFT (92 atoms): 145 s on one shared H100.", "relaxations with a learned potential, and not DFT (92 atoms): 2 s on one shared H100.", "rev-vdW-DF2 relaxation of a slab in our DFT code, 5 runs (92 atoms): 121 to 552 s each on 16 vCPUs (AMD EPYC, Intel Xeon).", "rev-vdW-DF2 single point on a slab in our DFT code, with a search for lower electronic states, 3 runs (92 to 98 atoms): 45 to 515 s each on 16 vCPUs (AMD EPYC, Intel Xeon).", "a search for a fragment's poses with the learned potential PET-MAD (78 atoms): 302 s on 16 vCPUs (Intel Xeon).", "a search for a step's saddles with the learned potential PET-MAD, 2 runs (78 to 98 atoms): 2,124 to 2,389 s each on 16 vCPUs (AMD EPYC).", "a search for a fragment's poses among spectators with the learned potential PET-MAD (98 atoms): 337 s on 16 vCPUs (Intel Xeon).", "rev-vdW-DF2 search for a saddle and its ends in our DFT code, with the learned potential PET-MAD choosing the steps (98 atoms): 6,177 s on 16 vCPUs (Intel Xeon).", "r²SCAN+rVV10 single point on a slab in our DFT code, with a search for lower electronic states, 2 runs (92 to 98 atoms): 171 to 243 s each on 16 vCPUs (AMD EPYC).", "optB88-vdW single point on a slab in our DFT code, with a search for lower electronic states, 2 runs (92 to 98 atoms): 69 to 72 s each on 16 vCPUs (AMD EPYC).", "RPBE single point on a slab in our DFT code, with a search for lower electronic states, 2 runs (92 to 98 atoms): 74 to 152 s each on 16 vCPUs (AMD EPYC, Intel Xeon).", "rev-vdW-DF2 force constants of an adsorbate by finite differences in our DFT code (98 atoms): 759 s on 16 vCPUs (AMD EPYC)."]}